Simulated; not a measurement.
{"formula": "CdSO3", "space_group": "P2_1/c", "property": "Bader charges", "method": {"name": "r²SCAN, with Bader's analysis of the density", "program": "our DFT code", "known_error": "In our tests on over 100 crystals, our DFT code's and VASP's mean charges of an element differed by 0.01 e in the median, and by about 0.3 e at most, in perchlorates, where our DFT code's match a calculation with all the electrons."}, "notes": ["A Bader charge is not an oxidation state: in a salt it's usually smaller, and in an alloy it also counts how the atoms share the space.", "Our own script averages the atoms' charges, and gives any maximum of the density on a bond between two like atoms of a non-metal or metalloid to those atoms.", "The remaining notes are on the crystal's structure and ground state.", "The gap in r²SCAN is typically 20 to 30% too narrow, by our tests."], "values": {"mean_charges_e": {"Cd": 1.42, "S": 2.62, "O": -1.35}, "mean_basin_volumes_Å3": {"Cd": 14.7, "S": 11.0, "O": 14.6}}, "structure": {"cell": {"a": 4.457, "b": 8.681, "c": 7.203, "beta": 95.02}, "sites": [["Cd", "4e", 0.2412, 0.2107, 0.4887], ["S", "4e", 0.265, 0.5789, 0.2852], ["O", "4e", 0.0683, 0.1089, 0.1906], ["O", "4e", 0.2972, 0.0969, 0.7733], ["O", "4e", 0.286, 0.6311, 0.0814]], "relaxed_in": "r²SCAN", "starting_structure": "a calculated one from the Materials Project"}, "ground_state": {"method": "r²SCAN", "program": "our DFT code", "energy_above_hull_meV_per_atom": 106, "magnetic_order": "none"}, "run_times": {"this_property": ["Our DFT code, r²SCAN single point with Bader charges (20 atoms, 144 k-points): 15 s on 16 vCPUs (AMD EPYC)."]}}